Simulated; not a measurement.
{"formula": "V3O5F", "space_group": "Amm2", "property": "orbital make-up of the electronic states", "method": {"name": "r²SCAN+U (U = 1 eV on V), with Löwdin's projections of the states", "program": "our DFT code", "known_error": "In our tests on eleven compounds of Cr to Ni, VASP's U, which acts on other orbitals than our DFT code's, gave the d states 1 to 9 points more of the valence edge, in one made the lowest empty state another band's, and moved the d states' centre up by up to 0.4 eV and the anion's p down by up to 0.6 in the five where those were compared, while another choice of orbitals often changes a share by 10 to 60% of itself."}, "notes": ["Our DFT code projects the states on free atoms' orbitals, made orthogonal by Löwdin's method, and our own script averages over energy, so counts and shares are approximate.", "A shell's centre is the mean energy of the middle 80% of its filled states, over all its element's atoms, and its marks are the means around their 10% and 90% points. Its count includes its share of the bonds, so a formally empty shell has one too.", "What a shell has below the lowest energy that is counted, as in the 2s bands of N, O and F, is left out, so its count can be short.", "Energies are from the valence-band top, and states are counted down to −12 eV. A shell may have gaps between its marks, so its centre is a mean and needn't be a level. Weight in a distant band can pull a mark far out, and the centre too.", "The U lowers the filled states of the shell that it acts on and raises the empty ones, so these figures depend on its size.", "The shares of the highest filled and the lowest empty state are means over any states that are degenerate with them. Those within 0.3 eV can differ, since a flatter band nearby can outweigh that state.", "The rest of the states lies in shells that aren't named, such as most elements' outer s, or in no orbital, as between the atoms. Most metals' empty p shells aren't projected on, so their neighbours' counts and shares take in part of that weight.", "The remaining notes are on the crystal's structure and ground state.", "In our tests on oxides, the gap in r²SCAN with a U missed measured ones by 0.5 eV on average, and was about as often too wide as too narrow.", "r²SCAN+U can choose the wrong magnetic order, or give one to a crystal that really has none."], "caution": "The crystal's structure or ground state is in some doubt; see the notes after the results.", "values": {"filled_shells": {"V 3d": {"electrons_per_atom": 3.0, "centre_eV": -3.41, "lower_mark_eV": -6.6, "upper_mark_eV": -0.5}, "O 2p": {"electrons_per_atom": 4.9, "centre_eV": -4.33, "lower_mark_eV": -6.4, "upper_mark_eV": -2.4}, "F 2p": {"electrons_per_atom": 5.6, "centre_eV": -6.11, "lower_mark_eV": -7.3, "upper_mark_eV": -4.0}}, "shares_within_0.3_eV_of_the_valence_band_top_percent": {"V 3d": 80, "O 2p": 17, "F 2p": 1, "the rest": 2}, "shares_within_0.3_eV_of_the_conduction_band_bottom_percent": {"V 3d": 88, "O 2p": 11, "the rest": 1}, "shares_of_the_highest_filled_state_percent": {"V 3d": 73, "O 2p": 24, "F 2p": 1, "the rest": 2}, "shares_of_the_lowest_empty_state_percent": {"V 3d": 95, "O 2p": 5}, "other_spins_edge_below_the_valence_band_top_eV": 1.7, "other_spins_edge_above_the_conduction_band_bottom_eV": 1.07, "top_and_bottom_have_opposite_spins": false}, "structure": {"cell": {"a": 9.064, "b": 6.232, "c": 6.53}, "sites": [["V", "2a", 0, 0, 0], ["V", "2b", 0.5, 0, 0.4973], ["V", "4c", 0.1551, 0, 0.4984], ["V", "4c", 0.3358, 0, 0.9572], ["O", "2a", 0, 0, 0.303], ["O", "2a", 0, 0, 0.6904], ["O", "4c", 0.3342, 0, 0.6921], ["O", "4e", 0.5, 0.1939, 0.9954], ["O", "8f", 0.1755, 0.2044, 0.9957], ["F", "4c", 0.3325, 0, 0.2911]], "relaxed_in": "r²SCAN+U (U = 1 eV on V)", "starting_structure": "a calculated one from the Alexandria database"}, "ground_state": {"method": "r²SCAN+U", "program": "our DFT code", "energy_above_hull_meV_per_atom": 6, "magnetic_order": "ferromagnetic"}, "notes_on_the_results": {"notes": ["The remaining notes are on the crystal's structure and ground state.", "The crystal lies 6 meV per atom above another structure of this formula, one from the Materials Project in space group Pmn2_1.", "The electrons with a U may settle in several states, and this is the lowest that a search found in this cell."]}, "run_times": {"this_property": ["Our DFT code, r²SCAN+U single point with density of states (18 atoms, 196 k-points, 864-point k-mesh for the density of states, spin-polarised): 82 s on 16 vCPUs (AMD EPYC)."]}}